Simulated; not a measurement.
{"material": "amorphous SiO₂/largely crystalline HfO₂ with an oxide layer of 50% Bi and 50% Sn, at 3.6×10¹⁴ cations/cm²", "family": "thinner and thicker dipole layers between amorphous silica and largely crystalline hafnia", "design": {"dopant": "Bi", "codopant": "Sn", "share": 50, "cations": 4}, "added_cations_1e14_per_cm2": {"Bi": 1.81, "Sn": 1.81}, "method": "Learned potentials made this structure. NEP89 quenched the two films, and PET-MAD relaxed them, and then, with every mass set to 25 u, melted the middle of the stack at 5000 K, held it at 3200 K for 4.5 ps, cooled it to 1400 K in 9 ps and then to 100 K, and relaxed it. r²SCAN at 500 eV (PAW, Γ point, dipole correction) then relaxed it for up to 12 steps, towards 0.12 eV/Å. Atoms tagged 0 stayed where the potentials put them, and those tagged 2 moved as one body. The undoped stacks' and crystalline oxides' values were calculated beforehand in the DFT code, with the same PAW files. A threshold shift is the vacuum step of a blank, which is the same stack with a layer of HfO₂, less this stack's. The blank's layer has as many cations as this one. What HSE06 adds to the blank is taken from a blank with eight. No cell was tested for whether bonds still join the silica to the hafnia.", "check_against_measurements": "At this dose the method failed its check. With La, Al and Y, mean shifts from the blank were 0.165 V off, where predicting no shift gives 0.166, though the three came out in the measured order. From the stack with no layer, which wasn't the check's zero, they were 0.05 V off. The measured values were interpolated or scaled from other doses, and the other elements and quantities are unchecked at this one. No measured shift was compared for Bi. No measured shift was compared for Sn.", "limits": "There is no silicon channel, gate metal or fixed charge, and the layer was put at the interface by hand. The potentials have no explicit long-range electrostatics. PET-MAD's energies favour large dipoles more than r²SCAN's do, so it probably exaggerates differences between layers. The slab's free faces can set its gap. The melt's height is fixed by an assumed volume for each oxide, which the added thickness mostly repeats.", "note": "This is one small glass. Its step scatters from glass to glass by 0.6 to 1.2 V, depending on the layer, so only the mean of many is a prediction. A state's shares are as the DFT code divides it among the atoms, and another division would give other shares.", "zero_of_the_shifts": "The blank only adds HfO₂ to HfO₂, which should shift nothing, yet its vacuum step lies 0.21 ± 0.05 V from that of the stack with no layer, for an unknown cause. So the zero of these shifts is unsure by about that much, and those from the blank were mostly more negative than the measured ones. This layer's mean shift is negative from the blank and positive from the stack with no layer, so the calculation doesn't show which way it moves a threshold.", "threshold_shift_of_all_cells_V": {"mean": -0.192, "standard_error": 0.061, "cells": 123, "mean_from_the_stack_with_no_layer": 0.01}, "r2SCAN": {"vacuum_step_hafnia_less_silica_eV": -1.156, "slab_gap_eV": 3.118, "highest_filled_state_shares": {"O": 0.85, "Si": 0.01, "Hf": 0.02, "Bi": 0.11, "Sn": 0.0}, "lowest_empty_state_shares": {"O": 0.51, "Si": 0.02, "Hf": 0.08, "Bi": 0.14, "Sn": 0.26}, "threshold_shift_V": 0.157, "largest_force_left_eV_per_angstrom": 0.076, "dopants": {"Bi": {"effective_coordination_number": 3.17, "oxygen_bond_angstrom": 2.177, "share_of_its_oxygens_on_Si": 0.57, "share_of_its_oxygens_on_Hf": 0.43}, "Sn": {"effective_coordination_number": 4.78, "oxygen_bond_angstrom": 2.019, "share_of_its_oxygens_on_Si": 0.6, "share_of_its_oxygens_on_Hf": 0.5}}, "Si_O_Si_bridges": 44, "oxygens_on_one_Si": 9, "O_O_bonds": 0}, "structure_from_the_learned_potentials": {"cell_angstrom": [10.5, 10.5, 28.0], "elements": "O O Si O O O O Si Si O O Si O O O Si O O Si Si Si O O Si O O O Si O O Si Si O O O O O Si Si O O O Si Si O O Si O O Si O O O O O O O O O Si O Si Si O O O O Si Si O O Si O Hf O Hf O Hf Hf O O Hf Hf O O O O Hf O O O O O O O Hf O Hf O Hf O Hf O O Hf O O Hf O O O Hf O Hf O O O O O Hf O O O Hf O O O O Hf Hf O Hf Hf Hf O O O Hf O O O O O Hf O Bi O O Sn Sn O Bi O O O", "tags": "01110100010100111001001000001100110001001010111011101010000110101111011111221112112122221122211211111212211122222222111112111212122112122221122211111111111", "positions_angstrom": [[2.293, 9.936, 7.268], [7.752, 0.492, 10.143], [6.346, 10.014, 14.106], [2.525, 5.568, 10.821], [10.026, 10.475, 7.473], [8.991, 7.526, 12.497], [7.614, 9.796, 6.164], [3.198, 8.731, 6.674], [0.568, 2.601, 8.741], [5.21, 0.268, 10.627], [9.346, 1.275, 5.376], [4.336, 10.45, 11.932], [1.461, 1.271, 8.749], [9.196, 4.045, 5.508], [6.258, 3.232, 12.425], [6.451, 5.724, 9.823], [6.541, 6.808, 13.358], [6.15, 9.936, 8.32], [1.002, 10.329, 8.168], [7.505, 3.769, 11.553], [3.392, 6.002, 7.55], [3.493, 7.612, 7.827], [8.163, 5.033, 12.344], [0.441, 7.893, 5.874], [5.853, 1.203, 6.358], [0.282, 7.858, 7.515], [1.754, 5.787, 7.616], [6.083, 5.442, 6.816], [7.166, 6.867, 10.721], [3.019, 9.635, 11.434], [0.398, 6.431, 8.325], [9.341, 2.633, 6.297], [7.27, 4.308, 10.024], [3.464, 3.186, 10.821], [2.081, 8.043, 5.602], [0.166, 2.857, 7.199], [4.703, 9.292, 6.192], [3.726, 4.653, 10.177], [6.062, 10.117, 6.704], [10.09, 9.16, 5.292], [1.161, 9.808, 17.092], [6.029, 2.026, 8.819], [0.945, 4.328, 13.598], [9.2, 10.286, 6.068], [1.002, 9.597, 9.686], [1.068, 3.892, 9.553], [1.394, 10.136, 11.212], [9.614, 5.577, 7.73], [9.908, 0.175, 11.551], [2.762, 2.308, 12.035], [9.751, 2.078, 9.544], [6.267, 6.156, 8.258], [6.014, 0.986, 14.72], [4.55, 5.86, 6.349], [1.635, 1.274, 11.454], [10.116, 6.56, 5.362], [7.469, 5.895, 6.042], [5.995, 3.833, 6.819], [8.076, 2.392, 7.277], [6.282, 0.555, 9.494], [5.176, 9.588, 13.018], [9.087, 5.544, 6.153], [9.024, 1.291, 10.728], [3.85, 4.76, 8.52], [0.933, 9.076, 12.495], [9.92, 8.937, 14.994], [5.058, 5.439, 10.619], [0.978, 5.075, 10.673], [6.465, 2.39, 7.301], [8.563, 2.518, 11.703], [0.279, 6.354, 9.924], [7.719, 6.6, 12.25], [6.477, 4.81, 18.938], [8.226, 0.988, 18.517], [4.694, 0.694, 20.698], [8.186, 1.956, 22.277], [2.617, 8.297, 15.239], [1.146, 5.97, 18.605], [2.948, 3.387, 17.494], [6.432, 3.107, 22.706], [1.56, 5.755, 14.082], [6.433, 8.793, 17.37], [9.932, 4.542, 21.175], [8.416, 4.646, 17.172], [4.693, 5.944, 20.693], [9.939, 0.666, 22.651], [1.182, 0.7, 20.694], [4.688, 7.204, 22.274], [1.368, 2.146, 16.892], [0.33, 4.64, 12.066], [9.942, 8.357, 22.704], [8.189, 8.672, 20.891], [4.691, 8.671, 20.886], [6.411, 10.066, 19.034], [9.921, 10.078, 18.971], [4.687, 1.956, 22.277], [6.495, 2.066, 18.772], [4.726, 6.14, 18.509], [7.894, 7.263, 16.687], [6.424, 3.523, 17.298], [2.925, 10.036, 18.977], [1.184, 1.957, 22.276], [6.432, 8.826, 15.205], [1.183, 3.424, 20.885], [1.185, 7.207, 22.271], [8.107, 2.244, 16.699], [10.429, 3.705, 14.73], [10.05, 3.365, 16.77], [6.442, 0.666, 22.649], [4.686, 3.418, 20.882], [2.935, 5.914, 22.636], [9.939, 9.794, 21.178], [8.182, 5.95, 20.694], [2.934, 4.537, 21.172], [8.183, 3.423, 20.887], [1.177, 5.947, 20.691], [3.901, 1.341, 12.647], [2.917, 4.797, 19.078], [7.77, 10.268, 13.327], [9.816, 8.922, 16.928], [2.856, 7.224, 18.226], [2.936, 8.354, 22.702], [2.922, 2.049, 18.951], [4.702, 0.894, 18.584], [9.951, 4.937, 19.14], [6.437, 5.914, 22.65], [10.126, 7.26, 18.052], [6.436, 8.356, 22.708], [2.966, 8.856, 17.08], [6.442, 9.79, 21.18], [8.194, 0.699, 20.696], [1.166, 0.848, 18.541], [8.265, 6.091, 18.504], [6.435, 4.541, 21.177], [6.462, 7.33, 18.815], [9.934, 3.108, 22.704], [2.936, 0.665, 22.645], [8.188, 7.204, 22.278], [2.935, 3.106, 22.702], [2.141, 3.247, 13.208], [8.127, 9.981, 17.112], [1.188, 8.674, 20.88], [9.932, 5.916, 22.646], [2.939, 9.79, 21.177], [1.196, 4.671, 17.11], [7.311, 2.562, 14.193], [4.592, 4.687, 17.188], [4.653, 2.26, 17.048], [9.488, 9.306, 13.104], [6.527, 6.54, 15.298], [9.946, 2.109, 18.5], [2.473, 7.532, 13.359], [5.114, 7.189, 16.666], [4.686, 9.896, 17.122], [6.5, 4.475, 15.344]]}, "structure_after_r2SCAN": {"cell_angstrom": [10.5, 10.5, 28.0], "elements": "O O Si O O O O Si Si O O Si O O O Si O O Si Si Si O O Si O O O Si O O Si Si O O O O O Si Si O O O Si Si O O Si O O Si O O O O O O O O O Si O Si Si O O O O Si Si O O Si O Hf O Hf O Hf Hf O O Hf Hf O O O O Hf O O O O O O O Hf O Hf O Hf O Hf O O Hf O O Hf O O O Hf O Hf O O O O O Hf O O O Hf O O O O Hf Hf O Hf Hf Hf O O O Hf O O O O O Hf O Bi O O Sn Sn O Bi O O O", "tags": "01110100010100111001001000001100110001001010111011101010000110101111011111221112112122221122211211111212211122222222111112111212122112122221122211111111111", "positions_angstrom": [[2.293, 9.936, 7.268], [7.798, 0.478, 10.084], [6.493, 10.142, 13.902], [2.554, 5.595, 10.788], [10.026, 10.475, 7.473], [9.083, 7.513, 12.47], [7.614, 9.796, 6.164], [3.198, 8.731, 6.674], [0.568, 2.601, 8.741], [5.256, 0.335, 10.624], [9.346, 1.275, 5.376], [4.365, 10.526, 11.906], [1.461, 1.271, 8.749], [9.196, 4.045, 5.508], [6.313, 3.278, 12.375], [6.486, 5.736, 9.8], [6.578, 6.888, 13.194], [6.15, 9.936, 8.32], [1.002, 10.329, 8.168], [7.54, 3.786, 11.476], [3.392, 6.002, 7.55], [3.493, 7.612, 7.827], [8.219, 5.056, 12.246], [0.441, 7.893, 5.874], [5.853, 1.203, 6.358], [0.282, 7.858, 7.515], [1.754, 5.787, 7.616], [6.083, 5.442, 6.816], [7.258, 6.89, 10.626], [3.067, 9.709, 11.379], [0.398, 6.431, 8.325], [9.341, 2.633, 6.297], [7.29, 4.312, 9.952], [3.512, 3.213, 10.801], [2.081, 8.043, 5.602], [0.166, 2.857, 7.199], [4.703, 9.292, 6.192], [3.766, 4.679, 10.172], [6.062, 10.117, 6.704], [10.09, 9.16, 5.292], [1.434, 10.128, 16.826], [6.029, 2.026, 8.819], [1.029, 4.454, 13.522], [9.2, 10.286, 6.068], [1.048, 9.585, 9.655], [1.09, 3.894, 9.536], [1.43, 10.19, 11.159], [9.614, 5.577, 7.73], [10.006, 0.205, 11.447], [2.8, 2.361, 12.02], [9.736, 2.106, 9.502], [6.267, 6.156, 8.258], [6.242, 1.091, 14.576], [4.55, 5.86, 6.349], [1.678, 1.326, 11.434], [10.116, 6.56, 5.362], [7.469, 5.895, 6.042], [5.995, 3.833, 6.819], [8.076, 2.392, 7.277], [6.314, 0.563, 9.478], [5.216, 9.668, 12.978], [9.087, 5.544, 6.153], [9.046, 1.294, 10.684], [3.85, 4.76, 8.52], [0.999, 9.073, 12.381], [10.076, 9.201, 14.829], [5.098, 5.473, 10.609], [1.01, 5.091, 10.634], [6.465, 2.39, 7.301], [8.594, 2.527, 11.654], [0.29, 6.37, 9.918], [7.798, 6.626, 12.15], [6.696, 5.144, 18.712], [8.427, 1.276, 18.263], [4.94, 1.026, 20.428], [8.432, 2.288, 22.007], [2.763, 8.439, 15.04], [1.406, 6.297, 18.339], [3.193, 3.692, 17.239], [6.678, 3.439, 22.436], [1.679, 5.889, 13.909], [6.676, 9.077, 17.119], [10.179, 4.874, 20.905], [8.57, 4.935, 16.964], [4.94, 6.276, 20.423], [10.186, 0.998, 22.381], [1.429, 1.032, 20.424], [4.934, 7.536, 22.004], [1.594, 2.475, 16.696], [0.352, 4.662, 12.017], [10.188, 8.689, 22.434], [8.436, 9.004, 20.621], [4.937, 9.003, 20.616], [6.657, 10.386, 18.761], [10.18, 10.375, 18.704], [4.933, 2.288, 22.007], [6.702, 2.38, 18.573], [4.94, 6.459, 18.278], [8.08, 7.472, 16.464], [6.64, 3.829, 17.114], [3.178, 10.352, 18.709], [1.43, 2.289, 22.006], [6.701, 8.966, 14.986], [1.429, 3.756, 20.615], [1.432, 7.539, 22.001], [8.305, 2.517, 16.53], [10.509, 3.911, 14.666], [10.264, 3.74, 16.727], [6.689, 0.998, 22.379], [4.932, 3.75, 20.612], [3.182, 6.246, 22.366], [10.185, 10.126, 20.908], [8.428, 6.282, 20.424], [3.181, 4.869, 20.902], [8.43, 3.755, 20.617], [1.424, 6.279, 20.421], [3.926, 1.395, 12.65], [3.154, 5.116, 18.815], [7.843, 10.313, 13.003], [10.101, 9.241, 16.758], [3.076, 7.559, 18.006], [3.183, 8.686, 22.432], [3.178, 2.368, 18.703], [4.936, 1.19, 18.315], [10.219, 5.17, 18.811], [6.683, 6.246, 22.38], [10.34, 7.556, 17.836], [6.683, 8.688, 22.438], [3.223, 9.142, 16.802], [6.688, 10.122, 20.91], [8.44, 1.031, 20.426], [1.428, 1.162, 18.283], [8.481, 6.403, 18.26], [6.681, 4.873, 20.907], [6.684, 7.658, 18.591], [10.18, 3.44, 22.434], [3.183, 0.997, 22.375], [8.434, 7.536, 22.008], [3.182, 3.438, 22.432], [2.197, 3.332, 13.171], [8.373, 10.241, 16.88], [1.435, 9.006, 20.61], [10.179, 6.248, 22.376], [3.186, 10.122, 20.907], [1.471, 5.014, 16.84], [7.501, 2.706, 14.103], [4.834, 4.998, 16.961], [4.889, 2.553, 16.791], [9.557, 9.334, 12.96], [6.688, 6.74, 15.132], [10.171, 2.386, 18.308], [2.624, 7.63, 13.171], [5.286, 7.484, 16.45], [4.936, 10.179, 16.848], [6.704, 4.677, 15.144]]}, "run_times": ["melt and quench of 2 cells with the learned potential PET-MAD, 64 runs (155 atoms): 1,879 to 5,284 s each on 4 vCPUs (AMD EPYC, Intel Xeon).", "r²SCAN relaxation, 128 runs (155 atoms): 81 to 1,087 s each on 16 vCPUs (AMD EPYC, Intel Xeon).", "HSE06 single point, 4 runs (155 atoms): 502 to 830 s each on 16 vCPUs (AMD EPYC, Intel Xeon)."]}